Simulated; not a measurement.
{"formula": "Ca2Nb2O7", "space_group": "P2_1", "property": "Seebeck coefficient against doping and temperature", "of": {"carriers": "holes"}, "method": {"name": "Boltzmann equation at a constant relaxation time, on r²SCAN's bands with spin–orbit coupling", "program": "The DFT code and BoltzTraP2 26.3.1", "known_error": "In our only tests with gaps over 1 eV in r²SCAN, on three oxides and TiCoSb, whose gaps reach 2.2 eV, it fell short of all 14 measured coefficients, typically by a third. Our checks add no k-points between the lines that a note describes, so a value can occasionally be off by several times what they show, above all where many bands cross near an edge, as in a supercell."}, "notes": ["Each mass is that of one parabolic band with as many holes and the same conductivity or Seebeck coefficient.", "The values without an axis are for grains of all orientations side by side. In so low a symmetry the axes are the conductivity's principal ones, which are found anew at each doping and temperature.", "While one sign of carrier conducts, the coefficient depends on how the relaxation time changes with energy, and not on its length. The second set of values has scattering in proportion to the density of states, which in doped crystals missed measurements by more, nearly always falling short, and sometimes had the wrong sign.", "The highest power factor is sought among the dopings of 10¹⁷ to 10²¹ per cm³ that give the coefficient the carriers' own sign, and leave the Fermi level within 0.5 eV of the gap.", "Doping only moves the Fermi level in the static crystal's bands, which is crude at 10²¹ per cm³. Phonon drag and polarons are left out, and whether the crystal can be so doped or so heated isn't calculated.", "The remaining notes are on the crystal's structure and ground state.", "In a wide-gap oxide of Ti, V, Nb, Ta, Mo or W, the gap in r²SCAN is typically 0 to 15% below the measured edge of absorption, by our tests."], "caution": "Some of these results are doubtful; see the notes after them.", "values": {"net_doping_per_cm3": [1e+18, 1e+19, 1e+20, 1e+21], "seebeck_coefficient_microvolt_per_K": {"300 K": [723, 525, 328, 137], "600 K": [800, 602, 403, 208], "900 K": [849, 650, 452, 256]}, "seebeck_coefficient_with_scattering_by_density_of_states_microvolt_per_K": {"300 K": [667, 469, 272, 87], "600 K": [758, 560, 362, 167], "900 K": [812, 613, 415, 220]}, "seebeck_coefficient_by_axis_microvolt_per_K": {"best conducting": {"300 K": [730, 532, 334, 140], "600 K": [790, 591, 393, 194], "900 K": [831, 633, 434, 237]}, "second": {"300 K": [706, 507, 309, null], "600 K": [819, 620, 422, 229], "900 K": [871, 672, 474, 279]}, "third": {"300 K": [730, 532, 335, null], "600 K": [null, null, null, null], "900 K": [null, null, null, null]}}, "conductivity_over_relaxation_time_1e18_per_ohm_m_s": {"300 K": [0.003, 0.03, 0.29, 2.3], "600 K": [0.0014, 0.014, 0.14, null], "900 K": [null, null, null, null]}, "conductivity_over_relaxation_time_by_axis_1e18_per_ohm_m_s": {"best conducting": {"300 K": [0.0043, 0.043, 0.42, 3.5], "600 K": [0.0021, 0.021, 0.21, 1.8], "900 K": [0.0013, 0.013, 0.13, 1.2]}, "second": {"300 K": [0.0024, 0.024, 0.23, 1.7], "600 K": [0.0012, 0.012, 0.12, 1.1], "900 K": [0.00086, 0.0086, 0.086, 0.82]}, "third": {"300 K": [0.0022, 0.022, 0.21, 1.6], "600 K": [null, null, null, null], "900 K": [null, null, null, null]}}, "fermi_level_below_the_valence_band_top_eV": {"300 K": [-0.16, -0.11, -0.04, 0.02], "600 K": [-0.4, -0.28, -0.16, -0.03], "900 K": [-0.64, -0.46, -0.29, -0.1]}, "conductivity_mass_in_electron_masses": {"300 K": [9.5, 9.5, 9.8, 12], "600 K": [19, 19, 20, null], "900 K": [null, null, null, null]}, "seebeck_mass_in_electron_masses": {"300 K": [5.9, 5.9, 5.9, 5.4], "600 K": [5.4, 5.4, 5.3, 5.1], "900 K": [5.2, 5.2, 5.2, 5.1]}, "highest_power_factor_over_relaxation_time_1e10_W_per_m_K2_s": {"300 K": 4.8, "600 K": null, "900 K": null}, "doping_at_that_power_factor_per_cm3": {"300 K": 5e+20, "600 K": null, "900 K": null}, "seebeck_coefficient_at_that_power_factor_microvolt_per_K": {"300 K": 192, "600 K": null, "900 K": null}, "gap_of_these_bands_eV": 3.59}, "structure": {"cell": {"a": 7.677, "b": 5.484, "c": 13.432, "beta": 98.31}, "sites": [["Ca", "2a", 0.1398, 0, 0.0661], ["Ca", "2a", 0.23, 0.4196, 0.4144], ["Ca", "2a", 0.2829, 0.9034, 0.6233], ["Ca", "2a", 0.3581, 0.4278, 0.8982], ["Nb", "2a", 0.0323, 0.4177, 0.616], ["Nb", "2a", 0.0784, 0.9368, 0.823], ["Nb", "2a", 0.4119, 0.4411, 0.1742], ["Nb", "2a", 0.4739, 0.9171, 0.382], ["O", "2a", 0.0163, 0.0981, 0.6807], ["O", "2a", 0.05, 0.6866, 0.52], ["O", "2a", 0.0731, 0.206, 0.9047], ["O", "2a", 0.1171, 0.611, 0.7244], ["O", "2a", 0.1358, 0.716, 0.9269], ["O", "2a", 0.1729, 0.3327, 0.1941], ["O", "2a", 0.2225, 0.9837, 0.3899], ["O", "2a", 0.2716, 0.3151, 0.5873], ["O", "2a", 0.3269, 0.0067, 0.8022], ["O", "2a", 0.3664, 0.7328, 0.1149], ["O", "2a", 0.4128, 0.2374, 0.0617], ["O", "2a", 0.4277, 0.5947, 0.3215], ["O", "2a", 0.4608, 0.6849, 0.5213], ["O", "2a", 0.4964, 0.608, 0.7274]], "relaxed_in": "r²SCAN", "starting_structure": "a calculated one from the Materials Project"}, "ground_state": {"method": "r²SCAN", "program": "dft", "energy_above_hull_meV_per_atom": 0, "magnetic_order": "none"}, "notes_on_the_results": {"notes": ["The holes are so heavy that they may hop rather than move in bands, which the calculation assumes.", "The bands have a gap of 3.59 eV, against a gap of 3.60 eV without spin–orbit coupling.", "The sums count the calculated bands' states within 1.2 eV of the band edges, with BoltzTraP2's limit on the Fermi function's argument (fd._FD_XMAX) set to 60. For the second set, our script finds the mean squared velocity at each energy in bins of 0.005 meV, on up to eight randomly shifted k-meshes.", "BoltzTraP2 interpolated the bands from 335 k-points that symmetry leaves distinct, and misses further points near the edges by about 1 meV. The crystal's lattice planes lie up to 13.3 Å apart, so each k-point near a band edge was put on a line of 16 across the zone, at right angles to those planes. As a check, the sums were repeated with lines of half as many, and with a Fourier series that is smoother from one line to the next, each time with other random shifts. That changes the given tables of Seebeck coefficients and conductivities by 5% or less, with a coefficient's size taken as at least 86 μV/K and at most 500. Any that it changes by over 5%, or doesn't give, is null, as is an axis's coefficient wherever its conductivity is. So is any mass or power factor that rests on one, or itself changes by over 10%, or whose best doping isn't settled."]}, "run_times": {"this_property": ["r²SCAN+SOC single point with band energies, 2 runs (44 atoms, 18 k-points): 2.2 min (bands at 28 k-points) and 2.7 min (bands at 52 k-points) on 16 vCPUs (AMD EPYC).", "r²SCAN+SOC single point with band energies, 3 runs (44 atoms, 18 k-points, bands at 95 k-points): 10 to 14 min each on 16 vCPUs (Intel Xeon), summing to 36 min.", "BoltzTraP2, band interpolation and Boltzmann transport, 3 runs (44 atoms, 80 bands): from 74 s (171 irreducible k-points) to 96 s (335 irreducible k-points) on 4 vCPUs (Intel Xeon), summing to 4.3 min.", "Together these used 11 vCPU-hours."]}}